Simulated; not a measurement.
{"formula": "Ag5(PO4)Se", "space_group": "P4/nmm", "property": "Seebeck coefficient against doping and temperature", "of": {"carriers": "holes"}, "method": {"name": "Boltzmann equation at a constant relaxation time, on r²SCAN's bands with spin–orbit coupling", "program": "The DFT code and BoltzTraP2 26.3.1", "known_error": "In our tests on 18 doped crystals with gaps under 1 eV in r²SCAN, it missed 76 measured coefficients by 24 μV/K in the median, and nine in ten by under 100."}, "notes": ["BoltzTraP2 interpolated the bands from 236 k-points that symmetry leaves distinct, and misses further points near the edges by about 1 meV.", "Each mass is that of one parabolic band with as many holes and the same conductivity or Seebeck coefficient. Those are of the holes alone, and count the undoped crystal's own among them.", "The values without an axis are for grains of all orientations side by side.", "While one sign of carrier conducts, the coefficient depends on how the relaxation time changes with energy, and not on its length. The second set of values has scattering in proportion to the density of states, which in doped crystals missed measurements by more, nearly always falling short, and sometimes had the wrong sign.", "The highest power factor is sought among the dopings of 10¹⁷ to 10²¹ per cm³ that give the coefficient the carriers' own sign, and leave the Fermi level within 0.5 eV of the gap.", "Doping only moves the Fermi level in the static crystal's bands, which is crude at 10²¹ per cm³. Phonon drag and polarons are left out, and whether the crystal can be so doped or so heated isn't calculated.", "The remaining notes are on the crystal's structure and ground state.", "r²SCAN puts Cu's and Ag's filled d levels too high, so such a compound's gap is typically 0.8 to 1.5 eV too narrow, and can close."], "caution": "Some of these results are doubtful; see the notes after them.", "structure": {"origin_choice": 2, "cell": {"a": 6.872, "c": 7.29}, "sites": [["Ag", "2c", 0.25, 0.25, 0.0308], ["Ag", "8j", 0.032, 0.032, 0.3053], ["P", "2a", 0.75, 0.25, 0], ["O", "8i", 0.25, 0.5656, 0.8775], ["Se", "2c", 0.25, 0.25, 0.5082]], "relaxed_in": "r²SCAN", "starting_structure": "a calculated one from the Materials Project"}, "values": {"net_doping_per_cm3": [1e+18, 1e+19, 1e+20, 1e+21], "seebeck_coefficient_microvolt_per_K": {"300 K": [572, 375, 189, 62], "600 K": [611, 470, 277, 110], "900 K": [17, 440, 325, 142]}, "seebeck_coefficient_with_scattering_by_density_of_states_microvolt_per_K": {"300 K": [516, 320, 140, 23], "600 K": [94, 401, 217, 61], "900 K": [-343, -72, 257, 100]}, "seebeck_coefficient_by_axis_microvolt_per_K": {"a": {"300 K": [573, 376, 190, 65], "600 K": [625, 474, 281, 115], "900 K": [86, 460, 330, 147]}, "c": {"300 K": [566, 369, 181, 41], "600 K": [529, 448, 254, 75], "900 K": [-215, 309, 290, 103]}}, "conductivity_over_relaxation_time_1e18_per_ohm_m_s": {"300 K": [0.04, 0.4, 4.0, 35], "600 K": [0.039, 0.37, 3.6, 32], "900 K": [0.19, 0.37, 3.3, 29]}, "conductivity_over_relaxation_time_by_axis_1e18_per_ohm_m_s": {"a": {"300 K": [0.051, 0.51, 5.0, 46], "600 K": [0.05, 0.48, 4.7, 43], "900 K": [0.22, 0.48, 4.3, 39]}, "c": {"300 K": [0.019, 0.19, 1.8, 13], "600 K": [0.017, 0.15, 1.5, 11], "900 K": [0.13, 0.15, 1.2, 8.8]}}, "undoped_seebeck_coefficient_microvolt_per_K": {"600 K": -148, "900 K": -91}, "undoped_seebeck_coefficient_with_scattering_by_density_of_states_microvolt_per_K": {"600 K": -502, "900 K": -339}, "undoped_seebeck_coefficient_by_axis_microvolt_per_K": {"a": {"600 K": -76, "900 K": -28}, "c": {"600 K": -360, "900 K": -275}}, "undoped_conductivity_over_relaxation_time_1e18_per_ohm_m_s": {"600 K": 0.016, "900 K": 0.21}, "undoped_conductivity_over_relaxation_time_by_axis_1e18_per_ohm_m_s": {"a": {"600 K": 0.018, "900 K": 0.23}, "c": {"600 K": 0.012, "900 K": 0.16}}, "undoped_carriers_of_each_sign_per_cm3": {"600 K": 1.4e+17, "900 K": 1.9e+18}, "fermi_level_below_the_valence_band_top_eV": {"300 K": [-0.11, -0.05, 0.02, 0.17], "600 K": [-0.27, -0.15, -0.03, 0.15], "900 K": [-0.39, -0.28, -0.1, 0.13]}, "conductivity_mass_in_electron_masses": {"300 K": [0.7, 0.7, 0.71, 0.81], "600 K": [0.76, 0.76, 0.77, 0.88], "900 K": [0.85, 0.85, 0.86, 0.97]}, "seebeck_mass_in_electron_masses": {"300 K": [1.8, 1.8, 1.9, 2.1], "600 K": [1.9, 1.9, 2.0, 2.0], "900 K": [1.9, 1.9, 1.9, 1.9]}, "highest_power_factor_over_relaxation_time_1e10_W_per_m_K2_s": {"300 K": 15, "600 K": 41, "900 K": 61}, "doping_at_that_power_factor_per_cm3": {"300 K": 2e+20, "600 K": 6e+20, "900 K": 7e+20}, "seebeck_coefficient_at_that_power_factor_microvolt_per_K": {"300 K": 129, "600 K": 142, "900 K": 165}, "gap_of_these_bands_eV": 0.61}, "ground_state": {"method": "r²SCAN", "program": "dft", "energy_above_hull_meV_per_atom": 0, "magnetic_order": "none"}, "notes_on_the_results": {"notes": ["The undoped crystal's own electrons and holes change the coefficient by 10 μV/K or more up to 10¹⁸ per cm³ at 600 K and up to 10¹⁹ at 900 K, and the second set's often at heavier doping and lower temperature too. Those values hang on the gap, and on giving electrons and holes the same relaxation time. r²SCAN usually makes a gap too narrow. HSE06 gives these bands a gap of 1.34 eV.", "The bands have a gap of 0.61 eV, against a gap of 0.62 eV without spin–orbit coupling.", "Within 0.3 eV of their top, the valence bands have maxima at M (one valley, shared by 2 bands) and at Z (one valley, 0.28 eV lower). Valleys with a barrier of under 15 meV between them count as one.", "The undoped values hang on the gap, and the coefficient above all on the assumption that electrons and holes have the same relaxation time. At 300 K the gap is too wide for the sums to give them."]}, "run_times": {"this_property": ["r²SCAN+SOC single point with band energies, 4 runs (22 atoms, 54 k-points): from 28 s (bands at 20 k-points) to 86 s (bands at 96 k-points) on 16 vCPUs (AMD EPYC), summing to 4.2 min.", "BoltzTraP2, band interpolation and Boltzmann transport (22 atoms, 8 bands, 236 irreducible k-points): 4 s on 4 vCPUs (AMD EPYC).", "BoltzTraP2, band interpolation and search for valleys (22 atoms, 8 bands, 236 irreducible k-points): 3 s on 4 vCPUs (AMD EPYC).", "Together these used 67 vCPU-minutes."]}}